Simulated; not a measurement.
{"formula": "Rb8PaO6", "space_group": "R-3", "property": "electric field gradients and quadrupole couplings", "method": {"name": "r²SCAN+rVV10", "program": "dft", "known_error": "In our tests on 74 crystals, 83 quadrupole couplings of various elements lay typically 10% from the measured ones, and within 25% four times in five, though small ones can be far off."}, "notes": ["The gradients are for atoms at rest. Vzz is the tensor's principal value of largest size. A coupling is the size of eQVzz/h, for the isotope's tabulated quadrupole moment Q (Stone, IAEA, INDC(NDS)-0833, 2021). A site's number counts its element's sites in the structure's order.", "Spin–orbit coupling is left out, which can move the gradients at and beside Pa. In our tests it moved some heavy elements' by next to nothing, and Bi's in Bi₂Se₃ by over half.", "The remaining notes are on the crystal's structure and ground state.", "Few compounds of Pa have been made, so a missing competing phase is likelier than usual."], "caution": "Some of these results are doubtful; see the notes after them.", "structure": {"cell": {"a": 6.849, "c": 33.173}, "sites": [["Rb", "6c", 0, 0, 0.3333], ["Rb", "18f", 0, 0.3582, 0.0839], ["Pa", "3a", 0, 0, 0], ["O", "18f", 0, 0.7387, 0.04]], "relaxed_in": "r²SCAN+rVV10", "starting_structure": "a calculated one from the Alexandria database"}, "values": {"sites": {"Rb1": {"Vzz_1e21_V_per_m2": 10.6, "asymmetry": 0.0, "Vzz_axis": "along c", "isotope": "87Rb", "quadrupole_coupling_size_MHz": 34.1, "highest_NQR_line_MHz": 17.1}, "Rb2": {"Vzz_1e21_V_per_m2": -6.86, "asymmetry": 0.27, "Vzz_axis": "at 38° to its shortest bond (to O)", "isotope": "87Rb", "quadrupole_coupling_size_MHz": 22.2, "highest_NQR_line_MHz": 11.2}, "Pa": {"Vzz_1e21_V_per_m2": null}, "O": {"Vzz_1e21_V_per_m2": 0.59, "asymmetry": 0.02, "isotope": "17O", "quadrupole_coupling_size_MHz": 0.365, "highest_NQR_line_MHz": 0.109}}}, "ground_state": {"method": "r²SCAN+rVV10", "program": "dft", "energy_above_hull_meV_per_atom": 0, "magnetic_order": "none"}, "notes_on_the_results": {"notes": ["In 10²¹ V/m², Vzz comes out as −16.2 (asymmetry 0.00) at Pa. That isn't given as a value, since the f shell may be partly filled, and this calculation can't be relied on for which of its orbitals are filled.", "At O, a coarser mesh of k-points may change the gradient by up to a quarter, or by 0.04 × 10²¹ V/m² where it is small.", "The remaining notes are on the crystal's structure and ground state.", "r²SCAN puts the filled 5f levels of protactinium too high and the empty ones too low, which can close a gap. Such salts are usually insulators, so the real crystal may well have a gap."]}, "run_times": {"this_property": ["r²SCAN+rVV10 single point with electric field gradients, 2 runs (15 atoms): 26 s (242 k-points) and 63 s (500 k-points) on 16 vCPUs (Intel Xeon)."]}}